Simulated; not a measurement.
{"formula": "AuTeI", "space_group": "P2_1/c", "property": "an insulator's quasiparticle gap, as photoemission measures it", "method": {"name": "a repeat of G₀W₀, starting from the crystal as relaxed in r²SCAN+rVV10", "program": "VASP 6.6.1", "settings": {"start": "r²SCAN"}, "as_run": ["G₀W₀ was repeated only on a coarser k-mesh and with the smaller bases, with no estimate of the repeat's own error. The corrections for finer meshes and for the largest basis are our DFT code's in both results, and are unchecked."], "by_quantity": ["band gap, least direct gap: G₀W₀ from r²SCAN"], "the_first_calculation_in_general": "One step of many-body perturbation theory corrects a starting functional's band edges for screened exchange and correlation. Excitons, phonons and spin–orbit coupling, which usually lower absorption edges, are left out. Started from r²SCAN it averaged 0.1 eV above 24 simple solids' measured gaps, and started from HSE06 0.3, scattering by 0.2. From r²SCAN, shallow filled d levels left gaps too narrow, by 1.4 eV in CuCl and 0.5 in ZnO, probably partly because our basis is incomplete. Our DFT code calculates the quasiparticle levels. Our own scripts extrapolate them in plane waves and k-points, interpolate the corrections onto the crystal's denser bands, and for heavy atoms may estimate spin–orbit coupling from its effect in r²SCAN."}, "caution": "Some of these results are doubtful; see the notes after them.", "values": {"band_gap_by_G₀W₀_from_r²SCAN_in_eV": 1.59, "least_direct_gap_by_G₀W₀_from_r²SCAN_in_eV": 1.63, "excess_of_the_least_direct_gap_over_the_band_gap_by_G₀W₀_from_r²SCAN_in_eV": 0.05}, "structure": {"cell": {"a": 7.282, "b": 7.672, "c": 7.309, "beta": 105.5}, "sites": [["Au", "4e", 0.0312, 0.1372, 0.2663], ["Te", "4e", 0.1764, 0.634, 0.9862], ["I", "4e", 0.3214, 0.0899, 0.1063]], "relaxed_in": "r²SCAN+rVV10", "starting_structure": "a measured one from the Crystallography Open Database"}, "notes_on_the_results": {"notes": ["VASP repeated G₀W₀ from r²SCAN on the ground state's structure, with its own PAW files, on 2 k-points. A band edge lies off that mesh, so the two codes are taken to differ there as they do on it. VASP also repeated the runs that extrapolate the basis, up to a cutoff of 165 eV in the screening, on a coarse mesh. The corrections for finer meshes and higher cutoffs are our DFT code's.", "Band gap by G₀W₀: 1.59 eV with VASP's runs in place of those of our DFT code, against 1.53 from our DFT code alone. The least direct gap is 1.63 eV, against 1.58.", "G₀W₀ was repeated only on a coarser k-mesh and with the smaller bases, with no estimate of the repeat's own error. The corrections for finer meshes and for the largest basis are our DFT code's in both results, and are unchecked."]}, "run_times": {"this_calculation": ["VASP, G₀W₀@r²SCAN quasiparticle energies with their ground state, 2 runs (12 atoms, 2 k-points): 14 min (1,024 bands, 100 eV screening cutoff) and 14 min (1,104 bands, 105 eV screening cutoff) on 16 vCPUs (AMD EPYC).", "VASP, G₀W₀@r²SCAN quasiparticle energies with their ground state (12 atoms, 2 k-points, 2,040 bands, 165 eV screening cutoff): 18 min on 60 vCPUs (Intel Xeon).", "Together these used 25 vCPU-hours."]}}